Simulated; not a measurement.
{"formula": "Sc3Se4", "space_group": "Cmmm", "property": "electron–phonon coupling and superconductivity", "method": {"name": "Harmonic phonons and their coupling to the electrons by linear response in r²SCAN, without spin–orbit coupling, and then the isotropic Eliashberg equations, with an assumed μ* of 0.13, the conventional value (arXiv:cond-mat/9604124), which we take at the phonons' root mean square energy", "program": "dft", "known_error": "In our tests on 39 superconductors it gave 0.3 to 5.5 times the measured transition temperature, and typically 1.3 times, on 20 its λ was typically 1.5 times the value inferred from experiment, and a few metals that hardly superconduct, or don't, got transitions of up to 12 K."}, "notes": ["The mesh of phonons stands for a supercell 12 Å wide. The electrons' smearing of 0.4 eV, with which the phonons were calculated, can hide a weak charge-density wave. For the sums over the Fermi surface, the phonons and their coupling were interpolated onto a much denser mesh.", "The anisotropic transition temperature is from equations that let the gap vary over the Fermi surface, and follow the density of states away from the Fermi level.", "With an eighth of the points on the mesh for the Fermi surface, λ comes out within 1%. The full mesh's density of states is within 3% of the converged one. The phonons' own mesh wasn't refined. At q = (0, 0, 0.5), q = (0, 1, 0.5) and q = (0.5, 0.5, 0.5) in the reciprocal axes of the cell that is given, where a distortion would double the primitive cell, the phonons are merely interpolated, so an instability there could be missed.", "A transition temperature of zero means that none was found down to 0.1 K."], "caution": "Some of these results are doubtful; see the notes after them.", "values": {"electron_phonon_coupling_lambda": 0.23, "lambda_by_the_element_that_moves": {"Sc": 0.11, "Se": 0.12}, "three_lowest_branches_share_of_lambda_percent": 9, "most_strongly_coupled_share_of_the_zone_that_gives_half_of_lambda_percent": 37, "superconducting_temperature_K": 0.0, "superconducting_temperature_at_other_mu_star_K": {"0.10": 0, "0.16": 0}, "superconducting_temperature_anisotropic_K": 0.22, "sommerfeld_coefficient_with_phonon_enhancement_mJ_per_K2_per_mol_of_formula_units": 5.9, "states_of_both_spins_at_fermi_level_per_eV_per_atom": 0.29, "plasma_energy_eV": 3.4, "root_mean_square_fermi_speed_1e6_m_per_s": 0.59, "coupling_weighted_logarithmic_mean_phonon_energy_meV": 21, "coupling_weighted_root_mean_square_phonon_energy_meV": 22, "lambda_times_mean_square_phonon_energy_meV2": 120, "phonon_energy_below_which_half_of_lambda_lies_meV": 21, "highest_phonon_energy_meV": 37}, "structure": {"cell": {"a": 7.744, "b": 10.703, "c": 3.845}, "sites": [["Sc", "2a", 0, 0, 0], ["Sc", "4f", 0.25, 0.25, 0.5], ["Se", "4h", 0.2457, 0, 0.5], ["Se", "4i", 0, 0.255, 0]], "relaxed_in": "r²SCAN", "starting_structure": "a calculated one, made by putting other elements into a structure from the Materials Project or the Crystallography Open Database and relaxing it with the learned potential PET-OMat"}, "ground_state": {"method": "r²SCAN", "program": "dft", "energy_above_hull_meV_per_atom": 0, "magnetic_order": "none"}, "notes_on_the_results": {"notes": ["A run warned that the anisotropic equations gave gaps of both signs. An assumed μ* can then stand for too little repulsion, so their transition temperature may be too high."]}, "run_times": {"this_property": ["r²SCAN single point, 2 runs (7 atoms): 4 s (54 k-points) and 32 s (600 k-points) on 4 vCPUs.", "r²SCAN relaxation (7 atoms, 240 k-points, 2 steps): 9 s on 4 vCPUs (Intel Xeon 6975P-C).", "r²SCAN DFPT electron–phonon coupling with its ground state, Boltzmann resistivity and Eliashberg equations (7 atoms, 324 k-points, 12-point q-mesh, 6,144-point fine k- and q-mesh): 13 min on 60 vCPUs (Intel Xeon).", "Together these used 13 vCPU-hours."]}}